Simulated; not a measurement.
{"series": "Ions by the loss of Br from AlCl₃₋ₙBrₙ, in the gas", "what_changes": "the number of Cl ligands that Br replaces, n", "about": "These values are gathered from the members' own records, and the series may have further members that aren't given here. A pair of members is compared in the methods that have both. The methods disagree on it if two put it in opposite orders, each by more than any stated margin, and it's otherwise too close to tell if one is within that margin. Signs are counted likewise. A percentage is null where the mean size is within the margin. Agreement between methods doesn't show that they're right.", "quantities": [{"quantity": "the threshold at 0 K of dissociative attachment, with the electron on what is lost, in eV", "methods_and_checks": ["A threshold is the least energy that an electron has to bring for the parts at rest, with no barrier or resonance calculated, and a negative one means that the step gives out energy. Single points in PySCF, in a triple-zeta basis with diffuse functions (quadruple zeta for CCSD(T)), on ωB97X-D3(BJ) structures, with a shared spin–orbit shift and, unless the value is vertical, zero-point energy. A member may never have been made. Each ion has the lowest form that any start reached. Other isomers weren't searched for, and may lie lower. Thresholds of attachment aren't checked against measurements."], "members": [{"member": "e⁻ + AlCl2Br → AlCl2 + Br⁻", "ωB97M-V": 1.0, "PBE0-D3(BJ)": 0.88, "r²SCAN-D4": 0.86, "B2GP-PLYP-D3(BJ)": 0.96, "CCSD(T)": 0.99}, {"member": "e⁻ + AlClBr2 → AlClBr + Br⁻", "ωB97M-V": 0.97, "PBE0-D3(BJ)": 0.85, "r²SCAN-D4": 0.83, "B2GP-PLYP-D3(BJ)": 0.93, "CCSD(T)": 0.96}, {"member": "e⁻ + AlBr3 → AlBr2 + Br⁻", "ωB97M-V": 0.93, "PBE0-D3(BJ)": 0.82, "r²SCAN-D4": 0.8, "B2GP-PLYP-D3(BJ)": 0.91, "CCSD(T)": 0.93}], "agreement": {"margin": 0.05, "all methods": {"on_each_member's_sign": {"agree": 3, "disagree": 0}, "on_each_pair's_order": {"agree": 0, "disagree": 0, "too_close_to_tell": 3}}, "PBE0-D3(BJ) against ωB97M-V": {"on_each_member's_sign": {"agree": 3, "disagree": 0}, "on_each_pair's_order": {"agree": 1, "disagree": 0, "too_close_to_tell": 2}, "mean_difference": -0.117, "mean_absolute_difference_as_percent_of_the_mean_size": 12.1, "mean_absolute_difference_in_changes_between_members_as_percent_of_their_mean_size": null}, "r²SCAN-D4 against ωB97M-V": {"on_each_member's_sign": {"agree": 3, "disagree": 0}, "on_each_pair's_order": {"agree": 1, "disagree": 0, "too_close_to_tell": 2}, "mean_difference": -0.137, "mean_absolute_difference_as_percent_of_the_mean_size": 14.1, "mean_absolute_difference_in_changes_between_members_as_percent_of_their_mean_size": null}, "B2GP-PLYP-D3(BJ) against ωB97M-V": {"on_each_member's_sign": {"agree": 3, "disagree": 0}, "on_each_pair's_order": {"agree": 0, "disagree": 0, "too_close_to_tell": 3}, "mean_difference": -0.0333, "mean_absolute_difference_as_percent_of_the_mean_size": 3.4, "mean_absolute_difference_in_changes_between_members_as_percent_of_their_mean_size": null}, "CCSD(T) against ωB97M-V": {"on_each_member's_sign": {"agree": 3, "disagree": 0}, "on_each_pair's_order": {"agree": 1, "disagree": 0, "too_close_to_tell": 2}, "mean_difference": -0.00667, "mean_absolute_difference_as_percent_of_the_mean_size": 0.7, "mean_absolute_difference_in_changes_between_members_as_percent_of_their_mean_size": null}}}, {"quantity": "the threshold at 0 K of dissociative ionisation, in eV", "methods_and_checks": ["A threshold is the least energy that an electron has to bring for the parts at rest, with no barrier or resonance calculated, and a negative one means that the step gives out energy. Single points in PySCF, in a triple-zeta basis with diffuse functions (quadruple zeta for CCSD(T)), on ωB97X-D3(BJ) structures, with a shared spin–orbit shift and, unless the value is vertical, zero-point energy. A member may never have been made. Each ion has the lowest form that any start reached. Other isomers weren't searched for, and may lie lower. The check that follows covers only the members that are marked as within it. On 16 measured thresholds of dissociative ionisation (of halomethanes, three hydrides and three carbonyls), ωB97M-V is off by a mean of 0.25 eV (2.1%), which passes the limit of 3% that was set beforehand, as do its trends."], "members": [{"member": "e⁻ + AlCl2Br → AlCl2⁺ + Br + 2 e⁻", "ωB97M-V": 11.97, "PBE0-D3(BJ)": 12.08, "r²SCAN-D4": 12.15, "B2GP-PLYP-D3(BJ)": 12.01, "CCSD(T)": 12.07}, {"member": "e⁻ + AlClBr2 → AlClBr⁺ + Br + 2 e⁻", "ωB97M-V": 11.8, "PBE0-D3(BJ)": 11.9, "r²SCAN-D4": 11.97, "B2GP-PLYP-D3(BJ)": 11.83, "CCSD(T)": 11.9}, {"member": "e⁻ + AlBr3 → AlBr2⁺ + Br + 2 e⁻", "ωB97M-V": 11.65, "PBE0-D3(BJ)": 11.74, "r²SCAN-D4": 11.81, "B2GP-PLYP-D3(BJ)": 11.67, "CCSD(T)": 11.74}], "agreement": {"margin": 0.05, "all methods": {"on_each_member's_sign": {"agree": 3, "disagree": 0}, "on_each_pair's_order": {"agree": 3, "disagree": 0}}, "PBE0-D3(BJ) against ωB97M-V": {"on_each_member's_sign": {"agree": 3, "disagree": 0}, "on_each_pair's_order": {"agree": 3, "disagree": 0}, "mean_difference": 0.1, "mean_absolute_difference_as_percent_of_the_mean_size": 0.8, "mean_absolute_difference_in_changes_between_members_as_percent_of_their_mean_size": 6.2}, "r²SCAN-D4 against ωB97M-V": {"on_each_member's_sign": {"agree": 3, "disagree": 0}, "on_each_pair's_order": {"agree": 3, "disagree": 0}, "mean_difference": 0.17, "mean_absolute_difference_as_percent_of_the_mean_size": 1.4, "mean_absolute_difference_in_changes_between_members_as_percent_of_their_mean_size": 6.2}, "B2GP-PLYP-D3(BJ) against ωB97M-V": {"on_each_member's_sign": {"agree": 3, "disagree": 0}, "on_each_pair's_order": {"agree": 3, "disagree": 0}, "mean_difference": 0.03, "mean_absolute_difference_as_percent_of_the_mean_size": 0.3, "mean_absolute_difference_in_changes_between_members_as_percent_of_their_mean_size": 6.2}, "CCSD(T) against ωB97M-V": {"on_each_member's_sign": {"agree": 3, "disagree": 0}, "on_each_pair's_order": {"agree": 3, "disagree": 0}, "mean_difference": 0.0967, "mean_absolute_difference_as_percent_of_the_mean_size": 0.8, "mean_absolute_difference_in_changes_between_members_as_percent_of_their_mean_size": 3.1}}}, {"quantity": "the threshold at 0 K of dissociative attachment, with the electron on what remains, in eV", "methods_and_checks": ["A threshold is the least energy that an electron has to bring for the parts at rest, with no barrier or resonance calculated, and a negative one means that the step gives out energy. Single points in PySCF, in a triple-zeta basis with diffuse functions (quadruple zeta for CCSD(T)), on ωB97X-D3(BJ) structures, with a shared spin–orbit shift and, unless the value is vertical, zero-point energy. A member may never have been made. Each ion has the lowest form that any start reached. Other isomers weren't searched for, and may lie lower. Thresholds of attachment aren't checked against measurements."], "members": [{"member": "e⁻ + AlCl2Br → AlCl2⁻ + Br", "ωB97M-V": 1.8, "PBE0-D3(BJ)": 1.92, "r²SCAN-D4": 2.1, "B2GP-PLYP-D3(BJ)": 1.95, "CCSD(T)": 1.9}, {"member": "e⁻ + AlClBr2 → AlClBr⁻ + Br", "ωB97M-V": 1.69, "PBE0-D3(BJ)": 1.81, "r²SCAN-D4": 1.99, "B2GP-PLYP-D3(BJ)": 1.84, "CCSD(T)": 1.79}, {"member": "e⁻ + AlBr3 → AlBr2⁻ + Br", "ωB97M-V": 1.59, "PBE0-D3(BJ)": 1.71, "r²SCAN-D4": 1.89, "B2GP-PLYP-D3(BJ)": 1.74, "CCSD(T)": 1.69}], "agreement": {"margin": 0.05, "all methods": {"on_each_member's_sign": {"agree": 3, "disagree": 0}, "on_each_pair's_order": {"agree": 3, "disagree": 0}}, "PBE0-D3(BJ) against ωB97M-V": {"on_each_member's_sign": {"agree": 3, "disagree": 0}, "on_each_pair's_order": {"agree": 3, "disagree": 0}, "mean_difference": 0.12, "mean_absolute_difference_as_percent_of_the_mean_size": 7.1, "mean_absolute_difference_in_changes_between_members_as_percent_of_their_mean_size": 0.0}, "r²SCAN-D4 against ωB97M-V": {"on_each_member's_sign": {"agree": 3, "disagree": 0}, "on_each_pair's_order": {"agree": 3, "disagree": 0}, "mean_difference": 0.3, "mean_absolute_difference_as_percent_of_the_mean_size": 17.7, "mean_absolute_difference_in_changes_between_members_as_percent_of_their_mean_size": 0.0}, "B2GP-PLYP-D3(BJ) against ωB97M-V": {"on_each_member's_sign": {"agree": 3, "disagree": 0}, "on_each_pair's_order": {"agree": 3, "disagree": 0}, "mean_difference": 0.15, "mean_absolute_difference_as_percent_of_the_mean_size": 8.9, "mean_absolute_difference_in_changes_between_members_as_percent_of_their_mean_size": 0.0}, "CCSD(T) against ωB97M-V": {"on_each_member's_sign": {"agree": 3, "disagree": 0}, "on_each_pair's_order": {"agree": 3, "disagree": 0}, "mean_difference": 0.1, "mean_absolute_difference_as_percent_of_the_mean_size": 5.9, "mean_absolute_difference_in_changes_between_members_as_percent_of_their_mean_size": 0.0}}}]}